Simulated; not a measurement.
{"formula": "SmMn(SeO3)2Cl", "space_group": "P-1", "property": "electric field gradients and quadrupole couplings", "method": {"name": "r²SCAN+U (U = 1.7 eV on Mn)", "program": "our DFT code", "known_error": "In our tests on 74 crystals, none a known magnet or with a U, 83 quadrupole couplings lay typically 10% from the measured ones, but small ones can be far off, and in four salts with nearly degenerate d orbitals Fe's Mössbauer splittings were mostly 1.6 to 3 times too large."}, "notes": ["The gradients are for atoms at rest. Vzz is the tensor's principal value of largest size. A coupling is the size of eQVzz/h, for the isotope's tabulated quadrupole moment Q (Stone, IAEA, INDC(NDS)-0833, 2021). A site's number counts its element's sites in the structure's order.", "The gradients are those of the magnetic state, whose order, uneven filling of the orbitals or slight distortion can give a site a gradient or an asymmetry that the structure's symmetry forbids. Where it makes a site's atoms differ, the largest is given. An NQR line leaves out the hyperfine field of that order, which would split it.", "Any hyperfine field from the 4f moments of Sm is left out.", "The remaining notes are on the crystal's structure and ground state.", "Sm is calculated as trivalent, with its 4f electrons held in the core, so their moment and levels are left out. Its PAW file is pslibrary's, regenerated with an added f projector that was set by agreement with VASP.", "Sm's empty 4f level may really lie below the conduction band, and narrow the gap.", "In our tests on oxides of divalent Mn or Ni, the gap in r²SCAN with a U was mostly too narrow, by up to 1.8 eV.", "r²SCAN+U can choose the wrong magnetic order, or give one to a crystal that really has none."], "caution": "Some of these results are doubtful; see the notes after them.", "structure": {"cell": {"a": 7.019, "b": 7.245, "c": 8.055, "alpha": 86.63, "beta": 71.8, "gamma": 64.28}, "sites": [["Sm", "2i", 0.1812, 0.1693, 0.4682], ["Mn", "2i", 0.1962, 0.0962, 0.9793], ["Se", "2i", 0.1796, 0.5249, 0.1827], ["Se", "2i", 0.2967, 0.7389, 0.6825], ["Cl", "2i", 0.4355, 0.851, 0.169], ["O", "2i", 0.0825, 0.2762, 0.7772], ["O", "2i", 0.0916, 0.8938, 0.5997], ["O", "2i", 0.125, 0.3156, 0.1863], ["O", "2i", 0.1727, 0.8292, 0.8987], ["O", "2i", 0.1834, 0.5234, 0.3933], ["O", "2i", 0.4469, 0.8773, 0.6136]], "relaxed_in": "r²SCAN+U (U = 1.7 eV on Mn)", "starting_structure": "a measured one from the Crystallography Open Database"}, "values": {"sites": {"Sm": {"Vzz_1e21_V_per_m2": null}, "Mn": {"Vzz_1e21_V_per_m2": 3.77, "asymmetry": 0.87, "isotope": "55Mn", "quadrupole_coupling_size_MHz": 30.1, "highest_NQR_line_MHz": 8.12}, "Se1": {"Vzz_1e21_V_per_m2": -36.4, "asymmetry": 0.01}, "Se2": {"Vzz_1e21_V_per_m2": -36.6, "asymmetry": 0.06}, "Cl": {"Vzz_1e21_V_per_m2": -1.95, "asymmetry": 0.57, "Vzz_axis": "at 70° to its shortest bond (to Mn)", "isotope": "35Cl", "quadrupole_coupling_size_MHz": 3.85, "highest_NQR_line_MHz": 2.03}, "O1": {"Vzz_1e21_V_per_m2": 13.1, "asymmetry": 0.28, "isotope": "17O", "quadrupole_coupling_size_MHz": 8.1, "highest_NQR_line_MHz": 2.39}, "O2": {"Vzz_1e21_V_per_m2": 13.5, "asymmetry": 0.16, "isotope": "17O", "quadrupole_coupling_size_MHz": 8.36, "highest_NQR_line_MHz": 2.5}, "O3": {"Vzz_1e21_V_per_m2": 12.8, "asymmetry": 0.26, "isotope": "17O", "quadrupole_coupling_size_MHz": 7.95, "highest_NQR_line_MHz": 2.35}, "O4": {"Vzz_1e21_V_per_m2": 13.3, "asymmetry": 0.35, "isotope": "17O", "quadrupole_coupling_size_MHz": 8.22, "highest_NQR_line_MHz": 2.41}, "O5": {"Vzz_1e21_V_per_m2": 13.9, "asymmetry": 0.26, "isotope": "17O", "quadrupole_coupling_size_MHz": 8.61, "highest_NQR_line_MHz": 2.55}, "O6": {"Vzz_1e21_V_per_m2": 13.6, "asymmetry": 0.15, "isotope": "17O", "quadrupole_coupling_size_MHz": 8.41, "highest_NQR_line_MHz": 2.51}}}, "ground_state": {"method": "r²SCAN+U", "program": "our DFT code", "energy_above_hull_meV_per_atom": 0, "magnetic_order_without_4f_moments": "ferromagnetic", "kind_of_order_is_decided_in_this_method": false}, "notes_on_the_results": {"notes": ["In 10²¹ V/m², Vzz comes out as −10.1 (asymmetry 0.85) at Sm. That isn't given as a value, since the 4f electrons are frozen as a round shell, which leaves out their own gradient.", "By Löwdin's projections, Cl's p orbital along the axis of Vzz holds 1.89 electrons, and the two across it 1.87 each on average. These counts move charge from anions to cations, so they compare only between sites with like neighbours, and to about 0.03 electron. In our tests an imbalance of under 0.2 electron followed the gradient poorly.", "Where the asymmetry is near 1, Vzz's sign and axis say little.", "The remaining notes are on the crystal's structure and ground state.", "The magnetic order is undecided, since the lowest states are too close to rank with confidence.", "The gap depends on the order: in r²SCAN+U and on the same k-points, another state, with opposed spins and no net moment, has a gap that is 0.06 eV wider."]}, "run_times": {"this_property": ["Our DFT code, r²SCAN+U single point with electric field gradients (22 atoms, 120 k-points, spin-polarised): 59 s on 16 vCPUs (AMD EPYC).", "Our DFT code, r²SCAN+U single point (22 atoms, 120 k-points, spin-polarised): 70 s on 16 vCPUs (AMD EPYC).", "Together these used 34 vCPU-minutes."]}}